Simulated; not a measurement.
{"formula": "PbIn4S7", "space_group": "Pmn2_1", "property": "Bader charges", "method": {"name": "r²SCAN+rVV10, with Bader's analysis of the density", "program": "our DFT code", "known_error": "In our tests on over 100 crystals, our DFT code's and VASP's mean charges of an element differed by 0.01 e in the median, and by about 0.3 e at most, in perchlorates, where our DFT code's match a calculation with all the electrons."}, "notes": ["Sites are numbered by element in the order of the structure's list, and are given only where an element's atoms differ by 0.05 e or more.", "A Bader charge is not an oxidation state: in a salt it's usually smaller, and in an alloy it also counts how the atoms share the space.", "Our own script averages the atoms' charges, and gives any maximum of the density on a bond between two like atoms of a non-metal or metalloid to those atoms.", "The values leave out spin–orbit coupling.", "The remaining notes are on the crystal's structure and ground state.", "The gap in r²SCAN+rVV10 is typically 20 to 30% too narrow, by our tests.", "With spin–orbit coupling a gap in r²SCAN+rVV10 is usually too narrow, so it needn't be nearer the real one than the gap without."], "values": {"mean_charges_e": {"Pb": 1.11, "In": 1.33, "S": -0.92}, "charges_of_unlike_sites_e": {"S1": -0.91, "S2": -0.87, "S3": -0.92, "S4": -0.96}, "mean_basin_volumes_Å3": {"Pb": 32.2, "In": 18.3, "S": 31.2}}, "structure": {"cell": {"a": 15.83, "b": 6.664, "c": 6.165}, "sites": [["Pb", "2a", 0, 0.0022, 0], ["In", "4b", 0.1194, 0.3464, 0.4686], ["In", "4b", 0.2456, 0.822, 0.4726], ["S", "2a", 0, 0.1245, 0.5614], ["S", "4b", 0.1114, 0.6906, 0.5856], ["S", "4b", 0.1138, 0.3137, 0.0622], ["S", "4b", 0.2419, 0.8121, 0.0638]], "relaxed_in": "r²SCAN+rVV10", "starting_structure": "a calculated one from the Alexandria database"}, "ground_state": {"method": "r²SCAN+rVV10", "program": "our DFT code", "energy_above_hull_meV_per_atom": 76, "magnetic_order": "none"}, "run_times": {"this_property": ["Our DFT code, r²SCAN+rVV10 single point with Bader charges (24 atoms, 60 k-points): 53 s on 16 vCPUs (Intel Xeon)."]}}